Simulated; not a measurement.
{"formula": "Ba8Au2In3", "space_group": "Cmmm", "property": "plasma frequency and Fermi velocity", "method": {"name": "r²SCAN", "program": "The DFT code and BoltzTraP2 26.3.1", "known_error": "In our tests on 28 metals, its plasma frequencies missed the measured ones by 13% in the median and were mostly too high, most of all in the magnets Fe and FeSn, at 1.7 and 2.6 times the measured."}, "notes": ["BoltzTraP2 interpolated the bands from 1236 irreducible k-points. The sums over the Fermi surface are at 300 K, without spin–orbit coupling. The plasma frequency is Drude's, unscreened. All electrons are taken to have one mean free path λ, which isn't calculated. Correlations that make electrons heavier are left out."], "caution": "The crystal's structure or ground state is in some doubt; see the notes after the results.", "structure": {"cell": {"a": 9.964, "b": 17.747, "c": 6.12}, "sites": [["Ba", "4i", 0, 0.1865, 0], ["Ba", "4i", 0, 0.3961, 0], ["Ba", "8q", 0.2251, 0.122, 0.5], ["Au", "4j", 0, 0.2689, 0.5], ["In", "2c", 0.5, 0, 0.5], ["In", "4g", 0.1533, 0, 0]], "relaxed_in": "r²SCAN", "starting_structure": "a calculated one from the Alexandria database"}, "values": {"plasma_frequency_eV": 2.06, "rms_fermi_velocity_1e5_m_per_s": 2.65, "resistivity_times_mean_free_path_1e-16_ohm_m2": 33.8, "lowest_plasma_frequency_eV": 1.85, "highest_plasma_frequency_eV": 2.3, "resistivity_times_mean_free_path_along_best_axis_1e-16_ohm_m2": 28.3, "resistivity_times_mean_free_path_along_worst_axis_1e-16_ohm_m2": 38.3}, "ground_state": {"method": "r²SCAN", "program": "dft", "energy_above_hull_meV_per_atom": 90, "magnetic_order": "none"}, "notes_on_the_results": {"notes": ["The plasma frequency is 2.30 eV along c, 2.01 along b and 1.85 along a, with a root mean square of 2.06. On their own k-mesh, these sums have 0.96 states per eV and atom at the Fermi level.", "The resistivity times λ is 28.3 × 10⁻¹⁶ Ω m² along c, 36.6 along b and 38.3 along a, with a harmonic mean of 33.8.", "The remaining notes are on the crystal's structure and ground state.", "Started from a learned potential's guess instead, DFT relaxes the crystal into another form, with space group Cmmm and 43.11 Å³ per atom, which is 20 meV per atom lower, and which the energy above the hull doesn't count."]}, "run_times": {"this_property": ["r²SCAN single point with band energies, 9 runs (13 atoms, 96 k-points): from 16 s (bands at 33 k-points) to 2.3 min (bands at 320 k-points) on 16 vCPUs (Intel Xeon), summing to 11 min.", "BoltzTraP2, band interpolation and Boltzmann transport, 5 runs (13 atoms): from 2 s (8 bands, 33 irreducible k-points) to 9 s (10 bands, 1,236 irreducible k-points) on 4 vCPUs (Intel Xeon), summing to 18 s.", "Together these used 2.9 vCPU-hours."]}}